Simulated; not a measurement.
{"formula": "C20H30Se", "space_group": "C2", "property": "relaxed structure and formation energy", "method": {"name": "r²SCAN+rVV10", "program": "dft", "known_error": "On molecular and organic crystals with hydrogen in our tests, none with a Hubbard U, it put 14 formation energies 0.1 eV per atom below their measured enthalpies, and made volumes 5% too small, on average. Its competing phases and elements may have used any of our builds. Put on one zero, their energies agreed within 0.13 meV per atom in nine of ten, but about one magnetic run in fifty ended in another state."}, "notes": ["A learned potential took the relaxation's first steps, and DFT finished it. No distortion of lower symmetry was looked for, except any that an order of spins or orbitals brings, so the crystal may be unstable against one.", "The hull is built from a list of measured and predicted phases of these elements, in the same method. Most of those were relaxed by a learned potential and then loosely by DFT, which in a few left the potential's cell as it was.", "The formation energy leaves out zero-point energy, which matters with so much hydrogen.", "The cohesive energy is relative to free atoms, and not to free molecules.", "An organic compound can lie far above the hull and still keep, since its bonds change only over high barriers.", "The groups are judged by their atoms' distances, and leave out bonds to metals.", "A label such as C1 counts that element's sites, in the structure's order.", "Our list of phases has no other structure of this formula, so none was compared.", "In a crystal of molecules, the gap in r²SCAN+rVV10 was typically 35 to 45% narrower than by G₀W₀ in our tests."], "values": {"formation_energy_eV_per_atom": -0.051, "energy_above_hull_meV_per_atom": 139, "cohesive_energy_eV_per_atom": 4.5, "band_gap_eV": 3.87, "gap_is_direct": false, "least_direct_gap_eV": 3.91, "density_g_per_cm3": 1.35, "volume_Å3_per_atom": 8.44, "magnetic_order": "none", "covalent_groups_of_non_metals_per_formula_unit": {"C20H30Se": 1}, "dimensions_of_bonding": 0, "is_polar": true, "nearest_neighbours_Å": {"C–H": 1.09, "C–C": 1.34, "C–Se": 1.98}, "neighbours": {"C1 and C7": "3 H at 1.09 Å and 1 C at 1.52 Å", "C2 and C10": "2 H at 1.09 to 1.10 Å (105 to 110° apart) and 2 C at 1.50 to 1.55 Å (C–C–C 86 to 111°)", "C3": "2 H at 1.09 Å (110° apart), 1 C at 1.48 Å and 1 Se at 1.98 Å (C–C–Se 111°)", "C4": "1 H at 1.09 Å and 2 C at 1.34 and 1.50 Å (C–C–C 120°)", "C5 and C8": "1 H at 1.09 to 1.10 Å and 3 C at 1.51 to 1.57 Å", "C6": "3 C (1 at 1.34, 1 at 1.48 and 1 at 1.51 Å)", "C9": "4 C (2 at 1.52 and 2 at 1.57 Å)", "H1, H2, H3, H4, H5, H6, H7, H8, H9, H10, H11, H12, H13, H14 and H15": "1 C at 1.09 to 1.10 Å", "Se": "2 C at 1.98 Å (94° apart)"}, "lowest_mixture_of_other_formulas": [{"formula": "CH4", "space_group": "I-43m", "share_of_atoms": 0.735, "formation_energy_eV_per_atom": -0.258, "structure_is_from": "the Materials Project"}, {"formula": "C", "share_of_atoms": 0.245}, {"formula": "Se", "share_of_atoms": 0.02}], "energy_above_that_mixture_meV_per_atom": 139}, "structure": {"cell": {"a": 11.121, "b": 6.768, "c": 12.137, "beta": 109.61}, "sites": [["C", "4c", 0.1014, 0, 0.3232], ["C", "4c", 0.1034, 0.4562, 0.7297], ["C", "4c", 0.1295, 0.0392, -0.0014], ["C", "4c", 0.1751, 0.756, 0.137], ["C", "4c", 0.1764, 0.3369, 0.663], ["C", "4c", 0.1876, 0.9476, 0.1149], ["C", "4c", 0.1973, 0.6748, 0.5747], ["C", "4c", 0.23, 0.5719, 0.7851], ["C", "4c", 0.2394, 0.0252, 0.3296], ["C", "4c", 0.2454, 0.6745, 0.2566], ["H", "4c", 0.0271, 0.546, 0.6713], ["H", "4c", 0.0497, 0.1385, 0.2956], ["H", "4c", 0.0511, 0.8851, 0.2622], ["H", "4c", 0.0677, 0.3769, 0.7907], ["H", "4c", 0.0816, 0.932, 0.9308], ["H", "4c", 0.097, 0.9632, 0.4096], ["H", "4c", 0.101, 0.715, 0.5707], ["H", "4c", 0.1173, 0.6567, 0.0695], ["H", "4c", 0.1226, 0.2801, 0.5759], ["H", "4c", 0.178, 0.6065, 0.2938], ["H", "4c", 0.192, 0.6169, 0.489], ["H", "4c", 0.1986, 0.1234, 0.9717], ["H", "4c", 0.191, 0.0544, 0.75], ["H", "4c", 0.2271, 0.7269, 0.8093], ["H", "4c", 0.254, 0.8104, 0.5892], ["Se", "2a", 0, 0.2382, 0]], "relaxed_in": "r²SCAN+rVV10", "before_relaxation": {"source": "a measured one from the Crystallography Open Database", "space_group": "C2", "cell": {"a": 11.415, "b": 6.849, "c": 12.499, "beta": 110.31}, "sites": [["C", "4c", 0.1041, 0, 0.3184], ["C", "4c", 0.1083, 0.4539, 0.7325], ["C", "4c", 0.128, 0.0427, 0.0013], ["C", "4c", 0.1742, 0.7602, 0.135], ["C", "4c", 0.1798, 0.3363, 0.6686], ["C", "4c", 0.1855, 0.9495, 0.1149], ["C", "4c", 0.1958, 0.668, 0.5789], ["C", "4c", 0.2323, 0.5708, 0.7864], ["C", "4c", 0.2391, 0.023, 0.3254], ["C", "4c", 0.2429, 0.678, 0.2526], ["H", "4c", 0.0378, 0.5322, 0.6822], ["H", "4c", 0.0605, 0.1251, 0.2971], ["H", "4c", 0.0627, 0.9014, 0.2608], ["H", "4c", 0.0833, 0.3762, 0.7878], ["H", "4c", 0.0895, 0.9406, 0.9437], ["H", "4c", 0.102, 0.9586, 0.3928], ["H", "4c", 0.1104, 0.6913, 0.5769], ["H", "4c", 0.1235, 0.6777, 0.076], ["H", "4c", 0.1284, 0.2921, 0.59], ["H", "4c", 0.1819, 0.6239, 0.2849], ["H", "4c", 0.1934, 0.6139, 0.5056], ["H", "4c", 0.194, 0.1076, 0.9797], ["H", "4c", 0.2016, 0.0706, 0.7532], ["H", "4c", 0.2236, 0.7121, 0.8025], ["H", "4c", 0.2421, 0.7915, 0.5931], ["Se", "2a", 0, 0.2362, 0]]}}, "measured": ["Measured at 173 K: a = 11.415 Å, b = 6.849 Å, c = 12.499 Å and β = 110.31° (Boualy et al., New J. Chem., 2016; COD 7055352). The relaxed volume is 6.1% smaller. In the measured cell, the relaxed fractional coordinates put every atom but H within 0.08 Å of its measured place, and every H within 0.24 Å. A measured place of H is often rough, above all where it was found with X-rays, which hardly see H and put it too near the atom that it is bonded to."], "notes_on_the_results": {"notes": ["Its volume ends 6% smaller than in the measured structure from which it began. The calculation leaves out thermal and zero-point expansion.", "The strongest bonds, judged by their lengths, form separate C₂₀H₃₀Se groups, and the shortest contact between those is H–H at 2.12 Å. Between atoms other than H it is C–C at 3.46 Å.", "The formation energy is relative to graphite, H₂ molecules and trigonal Se.", "No moments survive from a start with parallel spins.", "The band gap is indirect, from the zone-boundary point k = (0, 0, 0.5) to the zone-boundary point k = (0.5, 0.5, 0). The least direct gap lies at the zone-boundary point k = (0.5, 0.5, 0). Here k is in the reciprocal axes of the conventional cell."]}, "run_times": {"relaxation_and_ground_state": ["The learned potential PET-MAD, first guess at the structure, which DFT may not use (51 atoms): 42 s on 4 vCPUs (AMD EPYC).", "r²SCAN+rVV10 single point (51 atoms, 24 k-points, spin-polarised): 15 s on 16 vCPUs (AMD EPYC).", "r²SCAN+rVV10 relaxation, 2 runs (51 atoms): 19 s (96 k-points, 2 steps) and 28 s (24 k-points, 13 steps) on 16 vCPUs (AMD EPYC).", "r²SCAN+rVV10 single point with band energies, 2 runs (51 atoms, 24 k-points): 20 s (bands at 52 k-points) and 24 s (bands at 74 k-points) on 16 vCPUs (AMD EPYC).", "Together these used 31 vCPU-minutes."]}}